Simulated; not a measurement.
{"subject": "a clean grain boundary", "material": "Al (fcc)", "boundary": "Σ67 (972)[-111] symmetric tilt boundary", "method": "Plane-wave PAW DFT in our DFT code, at 0 K, without vibrations or spin–orbit coupling. The cell is a periodic bicrystal of 156 atoms, with two equivalent boundaries about 14 Å apart. r²SCAN relaxed its atoms (to 0.01 eV/Å, from a shaken start in place of the program's test for saddles) and its third vector, with the other two held at r²SCAN's bulk lattice. The boundary's energy is the bicrystal's excess over the perfect crystal, on the same k-points in the plane. The work of separation is the energy to part one boundary into two faces in the same repeat, so it has no plastic work and no larger reconstruction. The faces are as the cut leaves them, and may keep part of the boundary. r²SCAN relaxed the faces on a coarser mesh, and their energy is on the bicrystal's. The values in PBEsol and RPBE are single points on r²SCAN's structures, scaled evenly to each method's own bulk volume. The bicrystal's mesh has 123 k-points, a Gaussian smearing of 0.15 eV is extrapolated to none, and the smooth cutoff's middle is 450 eV in r²SCAN, 450 eV in PBEsol and 450 eV in RPBE. The search for lower electronic states was on for these energies.", "search": "Potentials only proposed the structures. 2,543 trials, many with annealing, varied the grains' slide and the boundary's number of atoms, in one coincidence cell alone. Most ran on the learned potential NEP89, and the learned potential PET-MAD ranked the best. The first two searches, which were independent, ended on the same energy. r²SCAN relaxed 3 candidates, and this is the lowest that ended soundly, or the simplest within 0.003 J/m² plus 0.7% of it. The cut is the weakest that the potential found among 116 flat and wavy ones, with the two weakest compared in r²SCAN.", "lab_check": "This sort missed its lab check, of clean boundaries in metals. The median of three of our higher-energy boundaries stood for a polycrystal. The energies were measured hot, and ours are at 0 K. Works of separation are unchecked.", "our_tests": "These are of samples from all our crystals. Of 62 boundaries searched again, about three times as long and from other seeds, 4 fell by 3 to 5% in energy and no other by over 1%. In 30, grains 1.7 times as thick changed the energy by 1.3% on average (at most 6.5%), and the excess volume by 0.03 Å (10% of its mean). Relaxing 13 again, with no symmetry and the program's own tolerances and test for saddles, left 12 within 0.5%, while one grain of the other transformed. On six, VASP's r²SCAN was within 3% of our DFT code's in the work of separation, and in the energy within 4%, or 0.003 J/m² for a twin of 0.02.", "geometry": {"relation": "The upper grain is the lower one turned by 180° about the boundary's normal.", "disorientation_deg": 24.4, "lower_grain's_directions": {"x": "[-111]", "y": "[5 -11 16]"}, "r²SCAN_lattice_constants_A": [3.995, 3.995, 3.995], "in_series": ["symmetric tilt about [-111], at 24.4° (the tilt angle, which is 0° on (110))"]}, "boundary_energy_J_m2": {"r²SCAN": 0.627, "PBEsol": 0.526, "RPBE": 0.466}, "work_of_separation_J_m2": {"r²SCAN": 1.61, "PBEsol": 1.8, "RPBE": 1.34}, "agreement": "The methods agree on the sign of the boundary's energy, and span 26% of r²SCAN's value. The methods agree on the sign of the work of separation, and span 29% of r²SCAN's value.", "r²SCAN_plain_faces": {"about": "r²SCAN relaxed the perfect crystal's slab, 14 Å thick or more and in its smallest repeat, at the flat cut on this plane that the potential found weakest. Where the grains' planes differ, it's the mean of their two slabs. The work to those faces is the work of that cleaving less the boundary's energy.", "work_of_cleaving_the_perfect_crystal_J_m2": 2.23, "work_of_separation_to_those_faces_J_m2": 1.6}, "r²SCAN_form": {"about": "A bond joins atoms within 3.41 Å. An atom is disturbed if its nearest shells, of twelve or more atoms, lie, as a root mean square, over a tenth of the shortest bond from their places in either grain. A hole's radius is the distance from its middle to the nearest nucleus. Counts are for one boundary.", "excess_volume_A3_per_A2": 0.42, "repeat_in_coincidence_cells": 1, "repeat's_area_A2": 92.4, "the_boundary's_plane_is": "a mirror", "disturbed_atoms_per_nm2": 30.3, "net_bonds_missing_per_nm2": 16.2, "bonds_cut_in_separation_per_nm2": 42.2, "shortest_distances_A": {"bicrystal": {"Al–Al": 2.54}, "bulk": {"Al–Al": 2.82}}, "roomiest_hole's_radius_A": {"bicrystal": 2.26, "bulk": 2.0}}, "r²SCAN_sites": {"about": "The 12 most disturbed of the boundary's unlike sites, and then the bulk's.", "columns": ["element", "height_over_the_boundary_A", "in_each_repeat", "bonds", "shortest_bond_A", "mean_bond_A", "voronoi_volume_A3"], "rows": [["Al", 0.0, 1, 9, 2.58, 2.73, 16.3], ["Al", 0.0, 1, 9, 2.81, 2.89, 19.4], ["Al", 0.0, 1, 10, 2.66, 2.76, 16.2], ["Al", 0.0, 1, 12, 2.71, 3.01, 18.9], ["Al", 0.0, 1, 11, 2.74, 2.79, 15.9], ["Al", 1.27, 2, 10, 2.54, 2.77, 16.3], ["Al", 0.0, 1, 12, 2.81, 2.92, 17.7], ["Al", 0.0, 1, 13, 2.7, 3.01, 18.5], ["Al", 0.0, 1, 12, 2.81, 2.86, 16.7], ["Al", 1.31, 2, 11, 2.62, 2.8, 16.1], ["Al", 1.36, 2, 11, 2.72, 2.81, 16.4], ["Al", 1.96, 2, 11, 2.77, 2.9, 18.4], ["Al", "bulk", null, 12, 2.82, 2.82, 15.9]]}, "r²SCAN_other_forms": [{"repeat_in_coincidence_cells": 1, "boundary_energy_J_m2": 0.66, "excess_volume_A3_per_A2": 0.4}, {"repeat_in_coincidence_cells": 1, "boundary_energy_J_m2": 0.673, "excess_volume_A3_per_A2": 0.44}], "r²SCAN_structure": {"about": "The relaxed bicrystal, in Cartesian Å. One boundary lies at z = 13.88, and the other at about 0.", "cell": [[6.919, 0.0, 0.0], [2.306, 13.349, 0.0], [0.0, 0.0, 27.762]], "atoms": ["Al 2.15 0.76 0.00", "Al 4.59 6.67 0.00", "Al 1.91 8.20 0.00", "Al 6.93 5.11 0.00", "Al 4.46 9.37 0.00", "Al 2.25 10.99 0.00", "Al 2.34 3.46 0.00", "Al 6.90 12.64 0.00", "Al 6.92 2.51 1.27", "Al 6.91 9.98 1.31", "Al 4.64 4.12 1.36", "Al 4.62 11.67 1.45", "Al 2.32 5.80 1.52", "Al 9.19 13.19 1.71", "Al 6.88 7.29 1.85", "Al 4.49 1.39 1.96", "Al 4.62 8.86 2.52", "Al 2.33 3.04 2.63", "Al 2.34 10.48 2.70", "Al 6.95 4.69 2.88", "Al 6.92 12.13 3.00", "Al 4.60 6.22 3.14", "Al 2.28 0.36 3.33", "Al 2.28 7.81 3.50", "Al 6.90 1.90 3.83", "Al 6.93 9.40 3.96", "Al 4.64 3.52 4.09", "Al 4.63 11.03 4.26", "Al 2.32 5.14 4.41", "Al 2.30 12.59 4.56", "Al 6.91 6.73 4.75", "Al 4.60 0.84 4.91", "Al 4.61 8.30 5.18", "Al 2.31 2.43 5.33", "Al 2.32 9.91 5.47", "Al 6.92 4.05 5.65", "Al 6.92 11.51 5.79", "Al 4.62 5.63 5.96", "Al 4.61 13.10 6.15", "Al 2.30 7.22 6.32", "Al 6.91 1.33 6.54", "Al 6.92 8.81 6.70", "Al 4.61 2.93 6.85", "Al 4.61 10.42 7.03", "Al 2.31 4.54 7.18", "Al 2.31 12.01 7.34", "Al 6.93 6.13 7.56", "Al 4.61 0.24 7.73", "Al 4.61 7.72 7.92", "Al 2.30 1.83 8.09", "Al 2.30 9.30 8.23", "Al 6.91 3.44 8.41", "Al 6.92 10.91 8.56", "Al 4.62 5.05 8.70", "Al 4.63 12.50 8.97", "Al 2.31 6.61 9.13", "Al 6.92 0.76 9.32", "Al 6.91 8.20 9.47", "Al 4.60 2.32 9.62", "Al 4.59 9.83 9.79", "Al 2.29 3.95 9.92", "Al 2.32 11.44 10.05", "Al 6.95 5.54 10.38", "Al 6.95 12.99 10.55", "Al 4.63 7.13 10.74", "Al 2.31 1.22 10.88", "Al 2.28 8.66 11.00", "Al 6.89 2.87 11.18", "Al 6.90 10.31 11.25", "Al 4.60 4.48 11.36", "Al 4.74 11.96 11.92", "Al 2.35 6.06 12.03", "Al 0.03 0.16 12.18", "Al 6.90 7.55 12.36", "Al 4.61 1.68 12.43", "Al 4.59 9.23 12.52", "Al 2.32 3.37 12.57", "Al 2.30 10.84 12.61", "Al 7.08 12.59 13.88", "Al 4.64 6.68 13.88", "Al 7.32 5.15 13.88", "Al 2.30 8.23 13.88", "Al 4.76 3.98 13.88", "Al 6.97 2.36 13.88", "Al 6.89 9.88 13.88", "Al 2.33 0.71 13.88", "Al 2.30 10.84 15.15", "Al 2.32 3.37 15.19", "Al 4.59 9.23 15.24", "Al 4.61 1.68 15.33", "Al 6.90 7.55 15.40", "Al 0.03 0.16 15.59", "Al 2.35 6.06 15.73", "Al 4.74 11.96 15.84", "Al 4.60 4.48 16.40", "Al 6.90 10.31 16.51", "Al 6.89 2.87 16.58", "Al 2.28 8.66 16.76", "Al 2.31 1.22 16.88", "Al 4.63 7.13 17.03", "Al 6.95 12.99 17.21", "Al 6.95 5.54 17.38", "Al 2.32 11.44 17.71", "Al 2.29 3.95 17.84", "Al 4.59 9.83 17.97", "Al 4.60 2.32 18.14", "Al 6.91 8.20 18.29", "Al 6.92 0.76 18.44", "Al 2.31 6.61 18.63", "Al 4.63 12.50 18.79", "Al 4.62 5.05 19.06", "Al 6.92 10.91 19.21", "Al 6.91 3.44 19.35", "Al 2.30 9.30 19.53", "Al 2.30 1.83 19.67", "Al 4.61 7.72 19.84", "Al 4.61 0.24 20.03", "Al 6.93 6.13 20.20", "Al 2.31 12.01 20.42", "Al 2.31 4.54 20.58", "Al 4.61 10.42 20.73", "Al 4.61 2.93 20.91", "Al 6.92 8.81 21.06", "Al 6.91 1.33 21.22", "Al 2.30 7.22 21.44", "Al 4.61 13.10 21.61", "Al 4.62 5.63 21.80", "Al 6.92 11.51 21.97", "Al 6.92 4.05 22.12", "Al 2.32 9.91 22.29", "Al 2.31 2.43 22.44", "Al 4.61 8.30 22.58", "Al 4.60 0.84 22.85", "Al 6.91 6.73 23.01", "Al 2.30 12.59 23.21", "Al 2.32 5.14 23.36", "Al 4.63 11.03 23.50", "Al 4.64 3.52 23.67", "Al 6.93 9.40 23.80", "Al 6.90 1.90 23.93", "Al 2.28 7.81 24.27", "Al 2.28 0.36 24.43", "Al 4.60 6.22 24.62", "Al 6.92 12.13 24.76", "Al 6.95 4.69 24.88", "Al 2.34 10.48 25.06", "Al 2.33 3.04 25.13", "Al 4.62 8.86 25.24", "Al 4.49 1.39 25.80", "Al 6.88 7.29 25.92", "Al 9.19 13.19 26.06", "Al 2.32 5.80 26.24", "Al 4.62 11.67 26.31", "Al 4.64 4.12 26.40", "Al 6.91 9.98 26.45", "Al 6.92 2.51 26.49"]}, "run_times": ["search for the boundary's low forms, on the learned potential NEP89 (in LAMMPS) and the learned potential PET-MAD, 2 runs: 589 to 1,626 s each on 16 vCPUs (AMD EPYC).", "r²SCAN relaxation of the bulk, in our DFT code (1 atoms): 8 s on 16 vCPUs (AMD EPYC).", "r²SCAN relaxation of one form of the boundary, with single points of it and of the perfect crystal, in our DFT code, 3 runs (156 to 158 atoms): 239 to 1,215 s each on 32 vCPUs (AMD EPYC 9755, Intel Xeon).", "r²SCAN single points of the bicrystal and the perfect crystal, in our DFT code, 3 runs (156 to 158 atoms): 175 to 402 s each on 32 vCPUs (AMD EPYC, Intel Xeon).", "search for the weakest cut, on the learned potential PET-MAD (156 atoms): 108 s on 16 vCPUs (Intel Xeon).", "r²SCAN relaxation and single point of the cleaved cell, in our DFT code, 2 runs (156 atoms): 374 to 693 s each on 32 vCPUs (AMD EPYC, Intel Xeon).", "PBEsol relaxation of the bulk, in our DFT code (1 atoms): 8 s on 16 vCPUs (AMD EPYC).", "PBEsol single points of the bicrystal and the perfect crystal, in our DFT code (156 atoms): 292 s on 32 vCPUs (Intel Xeon).", "PBEsol single point of the cleaved cell, in our DFT code (156 atoms): 435 s on 32 vCPUs (AMD EPYC 9755).", "RPBE relaxation of the bulk, in our DFT code (1 atoms): 9 s on 16 vCPUs (AMD EPYC).", "RPBE single points of the bicrystal and the perfect crystal, in our DFT code (156 atoms): 277 s on 32 vCPUs (Intel Xeon).", "RPBE single point of the cleaved cell, in our DFT code (156 atoms): 299 s on 32 vCPUs (Intel Xeon).", "search for the perfect crystal's weakest flat cut, on the learned potential PET-MAD (82 atoms): 26 s on 8 vCPUs (Intel Xeon).", "r²SCAN relaxation and single point of the cleaved cell, in our DFT code (82 atoms): 205 s on 16 vCPUs (Intel Xeon)."]}